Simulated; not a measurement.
{"material": "amorphous SiO₂/largely crystalline HfO₂ with an oxide layer of 50% Ca and 50% Mg", "family": "dipole layers between amorphous silica and largely crystalline hafnia", "design": {"dopant": "Mg", "codopant": "Ca", "share": 50}, "added_cations_1e14_per_cm2": {"Ca": 3.63, "Mg": 3.63}, "method": "Learned potentials made this structure. NEP89 quenched the two films, and PET-MAD relaxed them, and then, with every mass set to 25 u, melted the middle of the stack at 5000 K, held it at 3200 K for 4.5 ps, cooled it to 1400 K in 9 ps and then to 100 K, and relaxed it. r²SCAN at 500 eV (PAW, Γ point, dipole correction) then relaxed it for up to 12 steps, towards 0.12 eV/Å. Atoms tagged 0 stayed where the potentials put them, and those tagged 2 moved as one body. The undoped stacks' and crystalline oxides' values were calculated beforehand in the DFT code, with the same PAW files. A threshold shift is the vacuum step of a blank, which is the same stack with a layer of HfO₂, less this stack's.", "check_against_measurements": "This method missed its check: for six elements, differences between mean shifts were 0.32 V off, where 0.25 was allowed and predicting no change gives 0.44. That supports a large change's direction, and not its size. The other quantities are unchecked. No measured shift was compared for Ca.", "limits": "There is no silicon channel, gate metal or fixed charge, and the layer was put at the interface by hand. The potentials have no explicit long-range electrostatics. PET-MAD's energies favour large dipoles more than r²SCAN's do, so it probably exaggerates differences between layers. The slab's free faces can set its gap. The melt's height is fixed by an assumed volume for each oxide, which the added thickness mostly repeats.", "note": "This is one small glass. Its step scatters from glass to glass by 0.6 to 1.2 V, depending on the layer, so only the mean of many is a prediction. A state's shares are as the DFT code divides it among the atoms, and another division would give other shares.", "zero_of_the_shifts": "The blank only adds HfO₂ to HfO₂, which should shift nothing, yet its vacuum step lies 0.26 ± 0.05 V from that of the stack with no layer, for an unknown cause. So the zero of these shifts is unsure by about that much, and those from the blank were mostly more negative than the measured ones.", "threshold_shift_of_all_cells_V": {"mean": -0.598, "standard_error": 0.076, "cells": 128, "mean_from_the_stack_with_no_layer": -0.333}, "r2SCAN": {"vacuum_step_hafnia_less_silica_eV": -0.854, "slab_gap_eV": 4.208, "highest_filled_state_shares": {"O": 0.95, "Si": 0.0, "Hf": 0.04, "Ca": 0.0, "Mg": 0.0}, "lowest_empty_state_shares": {"O": 0.44, "Si": 0.01, "Hf": 0.5, "Ca": 0.02, "Mg": 0.03}, "threshold_shift_V": -0.734, "largest_force_left_eV_per_angstrom": 0.051, "dopants": {"Ca": {"effective_coordination_number": 4.3, "oxygen_bond_angstrom": 2.309, "share_of_its_oxygens_on_Si": 0.38, "share_of_its_oxygens_on_Hf": 0.69}, "Mg": {"effective_coordination_number": 4.53, "oxygen_bond_angstrom": 2.014, "share_of_its_oxygens_on_Si": 0.27, "share_of_its_oxygens_on_Hf": 0.73}}, "Si_O_Si_bridges": 44, "oxygens_on_one_Si": 8, "O_O_bonds": 0}, "structure_from_the_learned_potentials": {"cell_angstrom": [10.5, 10.5, 28.0], "elements": "O Si O O Si O O O O O O O Si Si O O Si Si O O Si O O O O O O Si Si O Si Si O Si Si Si O Si O O O Si Si O O O O O Si Si O O Si Si O O O O O O Si O O O O Si O O O O Si O O O O Hf O O Hf O O O O O O O Hf O O O O O O Hf O O O O Hf O O O Hf Hf O O Hf Hf O O O O O O O O Hf O Hf O Hf Hf O Hf O Hf O Hf O Hf Hf O Hf O O Hf O Hf Hf O O Hf O Hf Ca Ca Mg Ca Mg Mg O O O Mg Ca O O O O O", "tags": "1110101000100111000001001001111110110001010111110001001000010100101100101222221122111122212121221122121111222111111212221222212121112121222112111111111111111111", "positions_angstrom": [[2.545, 5.288, 10.13], [1.925, 6.519, 10.936], [10.45, 1.526, 10.431], [10.174, 3.996, 5.125], [4.964, 2.461, 11.114], [6.128, 1.006, 5.603], [5.722, 1.412, 10.148], [4.032, 7.667, 8.226], [0.287, 7.834, 7.441], [8.171, 8.088, 7.791], [3.849, 1.814, 12.015], [9.475, 1.37, 5.516], [5.433, 10.312, 6.497], [3.157, 4.015, 9.383], [9.733, 8.704, 9.827], [5.621, 7.446, 12.024], [9.619, 8.668, 8.191], [2.504, 10.096, 6.759], [2.319, 4.42, 5.504], [2.261, 8.677, 5.957], [0.765, 8.012, 5.897], [6.896, 6.977, 9.841], [1.303, 0.606, 6.386], [10.314, 9.224, 5.286], [7.848, 3.97, 13.971], [5.412, 8.695, 6.18], [7.575, 3.194, 5.427], [7.42, 3.81, 12.379], [4.199, 8.245, 12.028], [4.534, 3.676, 10.145], [7.034, 6.885, 11.451], [8.856, 1.397, 10.749], [10.254, 4.088, 9.713], [4.936, 7.294, 6.922], [6.908, 4.987, 15.048], [0.718, 2.995, 10.463], [6.409, 2.52, 7.729], [6.594, 1.3, 8.791], [6.242, 6.45, 7.369], [2.07, 2.814, 9.555], [8.523, 5.543, 8.349], [9.329, 8.991, 11.401], [10.264, 0.127, 6.17], [8.104, 1.359, 9.328], [1.062, 3.13, 12.017], [2.97, 7.113, 12.11], [6.922, 6.452, 14.488], [1.338, 8.732, 14.955], [9.132, 2.937, 5.834], [0.816, 5.0, 5.757], [6.099, 10.469, 7.98], [1.873, 7.718, 9.824], [6.217, 2.586, 6.104], [9.75, 4.507, 8.223], [0.66, 6.212, 11.842], [9.269, 3.171, 7.438], [0.504, 5.069, 7.355], [4.152, 6.164, 6.046], [0.719, 6.55, 5.193], [3.967, 9.007, 10.561], [3.755, 4.588, 6.276], [5.504, 4.149, 15.273], [2.544, 9.824, 8.351], [3.454, 4.271, 7.84], [0.046, 9.072, 12.497], [7.463, 6.754, 8.362], [5.95, 3.124, 12.283], [8.425, 2.718, 11.672], [3.888, 0.28, 6.356], [4.923, 3.544, 5.778], [3.122, 8.565, 9.226], [9.679, 10.195, 7.633], [1.075, 2.022, 17.908], [2.793, 2.443, 20.855], [0.068, 2.434, 21.05], [4.198, 7.684, 21.345], [2.826, 0.686, 22.806], [8.077, 0.686, 22.806], [10.499, 3.842, 17.346], [8.069, 10.03, 14.417], [0.061, 5.931, 21.054], [8.071, 4.185, 22.821], [4.529, 5.876, 17.419], [9.354, 7.569, 19.253], [3.864, 2.513, 16.989], [7.35, 4.923, 16.631], [9.444, 4.181, 21.345], [2.821, 4.183, 22.815], [0.387, 0.68, 22.864], [3.931, 7.822, 19.228], [2.785, 5.929, 20.858], [5.924, 1.23, 15.433], [8.035, 5.929, 20.86], [8.196, 5.936, 18.509], [8.044, 2.445, 20.859], [0.068, 9.429, 21.046], [7.168, 7.517, 17.885], [1.718, 4.454, 18.315], [1.535, 2.434, 22.437], [8.074, 7.682, 22.81], [0.57, 6.262, 14.704], [5.633, 7.689, 22.875], [5.003, 0.637, 17.117], [1.361, 1.401, 15.931], [2.801, 10.462, 16.864], [9.378, 4.029, 19.154], [4.197, 4.185, 21.344], [6.786, 2.437, 22.442], [5.314, 9.434, 21.053], [6.848, 4.38, 18.928], [9.037, 0.73, 19.236], [9.876, 5.772, 17.204], [0.567, 9.591, 18.338], [4.088, 4.115, 19.207], [3.916, 9.213, 13.25], [0.383, 7.682, 22.87], [5.503, 4.067, 17.431], [5.637, 0.685, 22.867], [9.449, 7.68, 21.342], [5.63, 4.185, 22.874], [9.032, 9.342, 18.344], [4.203, 0.687, 21.341], [2.822, 7.682, 22.812], [6.781, 5.934, 22.445], [5.318, 2.438, 21.052], [7.983, 2.455, 18.796], [5.311, 5.937, 21.059], [2.456, 9.371, 18.586], [2.792, 9.432, 20.857], [3.016, 5.944, 18.715], [0.488, 7.345, 16.316], [8.857, 2.558, 16.959], [1.534, 9.43, 22.437], [0.834, 3.328, 15.562], [8.044, 9.432, 20.858], [2.796, 2.55, 18.727], [0.38, 4.181, 22.871], [9.454, 0.681, 21.34], [6.784, 9.434, 22.439], [4.982, 9.172, 16.572], [2.015, 7.419, 17.677], [1.53, 5.929, 22.441], [6.154, 2.068, 18.07], [7.984, 0.995, 15.663], [4.461, 2.425, 14.189], [7.108, 8.366, 15.561], [1.174, 7.524, 13.307], [0.132, 4.477, 13.529], [9.978, 9.548, 14.469], [3.177, 9.552, 15.029], [2.6, 1.024, 14.432], [8.263, 7.855, 11.889], [7.532, 10.363, 17.19], [5.276, 7.678, 17.792], [1.971, 0.808, 12.279], [9.414, 8.556, 16.396], [10.134, 0.78, 15.326], [3.775, 0.655, 19.101], [8.621, 10.479, 11.475], [7.399, 5.304, 11.756]]}, "structure_after_r2SCAN": {"cell_angstrom": [10.5, 10.5, 28.0], "elements": "O Si O O Si O O O O O O O Si Si O O Si Si O O Si O O O O O O Si Si O Si Si O Si Si Si O Si O O O Si Si O O O O O Si Si O O Si Si O O O O O O Si O O O O Si O O O O Si O O O O Hf O O Hf O O O O O O O Hf O O O O O O Hf O O O O Hf O O O Hf Hf O O Hf Hf O O O O O O O O Hf O Hf O Hf Hf O Hf O Hf O Hf O Hf Hf O Hf O O Hf O Hf Hf O O Hf O Hf Ca Ca Mg Ca Mg Mg O O O Mg Ca O O O O O", "tags": "1110101000100111000001001001111110110001010111110001001000010100101100101222221122111122212121221122121111222111111212221222212121112121222112111111111111111111", "positions_angstrom": [[2.535, 5.253, 10.123], [1.902, 6.505, 10.878], [10.46, 1.498, 10.401], [10.174, 3.996, 5.125], [4.958, 2.44, 11.083], [6.128, 1.006, 5.603], [5.737, 1.384, 10.149], [4.032, 7.667, 8.226], [0.287, 7.834, 7.441], [8.171, 8.088, 7.791], [3.809, 1.818, 11.949], [9.475, 1.37, 5.516], [5.433, 10.312, 6.497], [3.152, 3.988, 9.37], [9.742, 8.665, 9.809], [5.585, 7.399, 11.959], [9.619, 8.668, 8.191], [2.504, 10.096, 6.759], [2.319, 4.42, 5.504], [2.261, 8.677, 5.957], [0.765, 8.012, 5.897], [6.89, 7.002, 9.828], [1.303, 0.606, 6.386], [10.314, 9.224, 5.286], [7.871, 3.983, 13.858], [5.412, 8.695, 6.18], [7.575, 3.194, 5.427], [7.42, 3.785, 12.28], [4.184, 8.217, 11.964], [4.541, 3.651, 10.102], [7.023, 6.857, 11.438], [8.861, 1.37, 10.691], [10.249, 4.074, 9.704], [4.936, 7.294, 6.922], [6.906, 5.073, 14.818], [0.72, 2.973, 10.426], [6.409, 2.52, 7.729], [6.594, 1.3, 8.791], [6.242, 6.45, 7.369], [2.062, 2.785, 9.508], [8.523, 5.543, 8.349], [9.292, 8.974, 11.348], [10.264, 0.127, 6.17], [8.119, 1.363, 9.27], [1.071, 3.134, 11.967], [2.947, 7.099, 12.045], [6.953, 6.493, 14.147], [1.278, 8.845, 14.823], [9.132, 2.937, 5.834], [0.816, 5.0, 5.757], [6.099, 10.469, 7.98], [1.86, 7.694, 9.764], [6.217, 2.586, 6.104], [9.75, 4.507, 8.223], [0.62, 6.242, 11.765], [9.269, 3.171, 7.438], [0.504, 5.069, 7.355], [4.152, 6.164, 6.046], [0.719, 6.55, 5.193], [3.945, 9.008, 10.525], [3.755, 4.588, 6.276], [5.503, 4.254, 15.041], [2.544, 9.824, 8.351], [3.454, 4.271, 7.84], [0.028, 9.09, 12.403], [7.463, 6.754, 8.362], [5.948, 3.114, 12.228], [8.428, 2.684, 11.609], [3.888, 0.28, 6.356], [4.923, 3.544, 5.778], [3.108, 8.556, 9.204], [9.679, 10.195, 7.633], [1.05, 2.081, 17.675], [2.802, 2.509, 20.533], [0.076, 2.501, 20.728], [4.206, 7.75, 21.023], [2.834, 0.752, 22.484], [8.086, 0.753, 22.484], [10.514, 3.912, 17.061], [7.968, 10.126, 14.137], [0.07, 5.997, 20.732], [8.08, 4.252, 22.499], [4.561, 5.981, 17.148], [9.396, 7.627, 18.932], [3.874, 2.576, 16.69], [7.322, 5.115, 16.395], [9.453, 4.248, 21.024], [2.83, 4.249, 22.494], [0.396, 0.746, 22.543], [3.926, 7.903, 18.929], [2.794, 5.995, 20.536], [5.839, 1.324, 15.155], [8.044, 5.995, 20.538], [8.191, 6.016, 18.231], [8.053, 2.511, 20.538], [0.077, 9.496, 20.724], [7.186, 7.695, 17.69], [1.753, 4.518, 17.972], [1.544, 2.5, 22.116], [8.083, 7.748, 22.489], [0.626, 6.32, 14.6], [5.642, 7.755, 22.553], [5.029, 0.689, 16.869], [1.258, 1.358, 15.729], [2.78, 10.524, 16.673], [9.386, 4.097, 18.855], [4.206, 4.252, 21.023], [6.795, 2.503, 22.12], [5.323, 9.5, 20.731], [6.858, 4.444, 18.66], [9.007, 0.773, 18.904], [9.845, 5.825, 16.944], [0.482, 9.597, 17.915], [4.099, 4.182, 18.894], [3.91, 9.193, 13.172], [0.392, 7.749, 22.548], [5.502, 4.152, 17.184], [5.646, 0.752, 22.546], [9.458, 7.746, 21.02], [5.639, 4.252, 22.552], [8.884, 9.378, 18.04], [4.212, 0.753, 21.019], [2.831, 7.748, 22.491], [6.79, 6.001, 22.123], [5.327, 2.504, 20.73], [7.989, 2.523, 18.487], [5.32, 6.003, 20.737], [2.377, 9.417, 18.324], [2.801, 9.499, 20.535], [3.028, 6.013, 18.412], [0.415, 7.466, 16.158], [8.821, 2.665, 16.645], [1.543, 9.496, 22.116], [0.836, 3.312, 15.311], [8.053, 9.499, 20.536], [2.806, 2.611, 18.414], [0.389, 4.247, 22.55], [9.463, 0.748, 21.018], [6.793, 9.5, 22.118], [4.931, 9.221, 16.258], [1.99, 7.486, 17.451], [1.539, 5.996, 22.12], [6.157, 2.166, 17.778], [7.889, 1.106, 15.354], [4.282, 2.56, 14.102], [7.006, 8.455, 15.22], [1.176, 7.582, 13.213], [0.121, 4.541, 13.405], [9.873, 9.588, 14.298], [3.179, 9.575, 14.91], [2.534, 1.028, 14.27], [8.246, 7.84, 11.873], [7.387, 10.466, 16.89], [5.282, 7.784, 17.529], [1.956, 0.744, 12.16], [9.266, 8.601, 16.079], [10.019, 0.844, 15.068], [3.811, 0.738, 18.819], [8.578, 10.45, 11.381], [7.402, 5.261, 11.623]]}, "run_times": ["melt and quench of 2 cells with the learned potential PET-MAD, 64 runs (160 atoms): 2,110 to 10,808 s each on 4 vCPUs (AMD EPYC, Intel Xeon).", "r²SCAN relaxation, 128 runs (160 atoms): 82 to 822 s each on 16 vCPUs (AMD EPYC, Intel Xeon).", "HSE06 single point, 4 runs (160 atoms): 378 to 899 s each on 16 vCPUs (AMD EPYC, Intel Xeon)."]}